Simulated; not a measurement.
{"property": "binding energies and charge levels of a defect pair", "host": "4H-SiC", "formula": "SiC", "space_group": "P6_3mc", "defect": "Si on a site of C next to an interstitial N", "symbol": "Si_C–N_i", "method": "The defects' values and the gaps are calculated by DFT, and not measured. The main ones are the hybrid HSE06's, with r²SCAN's beside them where those were obtained. The program is the DFT code, a plane-wave PAW code, at 420 eV, with one mean-value k-point in each supercell. In every functional the cell is held at r²SCAN's lattice, and the host's sites and the distances between them are r²SCAN's. At each charge r²SCAN relaxed many starts in the small cell (sites, bonds made or broken, spins and random moves), and the best of those in the main cell. HSE06 then relaxed the best few at the charges that might be stable, with further starts where a carrier might settle on one atom. In the main cell the lowest states' energies add r²SCAN's change from that k-point to a 2×2×2 mesh. Charged cells have Kumagai and Oba's correction (Phys. Rev. B 89, 195205), by our own code, with the static permittivity. Band edges are the perfect crystal's in the same functional, a hybrid's from a coarse mesh plus r²SCAN's change to a fine one, and they aren't shifted to the measured gap. As a check of the size, r²SCAN's lowest structures were relaxed again in the large cell. There is no spin–orbit coupling, dispersion term or vibrational energy. Each run's spin is collinear and fixed. Open shells with no net spin were tried only on dangling bonds in a covalent crystal, or where some moments had turned over by themselves. Holes on separate anions were mostly tried only with parallel spins, so their net spin is undecided.", "known_error": "Against 60 measured levels of pairs, most of them in Si and none a deep one in an oxide, this method's HSE06 missed by 0.09 eV on average and by at most 0.42, so close levels or spins may be in the wrong order, and 14 of the 60 came out metastable or at or beyond a band's edge. Against 18 measured binding energies HSE06 missed by 0.21 eV on average and by at most 0.74, nearly always binding too strongly. Other functionals' values weren't checked against measurements. Levels in wide-gap oxides and nitrides are probably less sure, since they move with the share of exact exchange. The large cell moved about 95% of r²SCAN's levels and bindings by 0.09 eV or less, though it tends to move a layered host's further. Searching 61 defects again, with three times the random moves, found a lower state in HSE06 for 5 of them, by 0.2 to 0.5 eV, and at 7 of 183 stable charges.", "definitions": "The two parts are nearest neighbours of their kinds of site, and an interstitial lies beside its partner or on an atom beside it. A binding energy is the separate parts' energy less the pair's, so it's positive where they attract. At a fixed charge the parts share it in the cheapest way that their counted states allow, which may leave a hole (h⁺) or an electron (e⁻) to the crystal. At a given Fermi level each has its own stable charge, and electrons come and go at that level. A neutral defect is the lowest of its neutral state and its charged ones with their carriers given to the crystal, at the band's edge or self-trapped. Each charge has the lowest sites, shape and spin that were found for it, so a level may join states on unlike sites. Levels are thermodynamic. Stable charges, structures and unlabelled values are HSE06's. A level at or just beyond an edge is of a localised state, and may lie inside the real gap, above all where HSE06's is too narrow. Another functional's values are for the same charges, from its own valence band, and may lie outside its own gap. They're left out where no such state was obtained in it, or its lowest isn't counted. A state isn't counted if a carrier has over 30% of its weight spread on the far half of the atoms, so shallow, hydrogen-like levels are missing, and such a donor or acceptor shows as charged across the gap. Nor is one in which the host breaks down at an extreme charge, by joining its anions with more holes than the parts bring or by further atoms leaving their sites, though most that have a milder charge's shape do count, as do most pairs with v_O at +2. Such states weren't searched in full. A state's energy is its cell's less the perfect cell's, with its electrons exchanged at the valence band's top and no reservoir for its atoms. Its nearest atoms are in Å from its middle. An atom's moment is the spin in its share of the cell, which can be a neighbour's dangling bond's. A small v is a vacancy.", "notes_with_values_in_HSE06_unless_they_name_another_method": ["Some of these results are doubtful; see the notes after them."], "band_gap_eV": {"HSE06": 3.14, "r2SCAN": 2.6}, "binding_energies": {"at_fixed_charge": [{"reaction": "Si_C(+1) + N_i(+2) → Si_C–N_i(+3)", "doubt": "Undecided, since in HSE06 it would move by +0.5 eV with the rearranged states that aren't counted.", "binding_eV": {"HSE06": 2.98, "r2SCAN": 2.67, "r2SCAN_in_the_large_cell": 2.73}}, {"reaction": "Si_C(0) + N_i(+1) → Si_C–N_i(+1)", "binding_eV": {"HSE06": 1.55, "r2SCAN": 1.46, "r2SCAN_in_the_large_cell": 1.48}}, {"reaction": "Si_C(0) + N_i(-1) → Si_C–N_i(-1)", "binding_eV": {"HSE06": -0.03, "r2SCAN": -0.01, "r2SCAN_in_the_large_cell": 0.0}}], "by_fermi_level_in_HSE06": [{"fermi_level": "the valence band's top", "reaction": "Si_C(+1) + N_i(+2) → Si_C–N_i(+3)", "doubt": "Undecided, since in HSE06 it would move by +0.6 eV with the rearranged states that aren't counted.", "binding_eV": {"HSE06": 2.98}}, {"fermi_level": "mid-gap", "reaction": "Si_C(0) + N_i(0) → Si_C–N_i(+1) + e⁻", "binding_eV": {"HSE06": 0.94}}, {"fermi_level": "the conduction band's bottom", "reaction": "Si_C(0) + N_i(-1) → Si_C–N_i(-1)", "binding_eV": {"HSE06": -0.03}}], "between_neutral_defects_in_HSE06": {"binding_eV": {"HSE06": 0.2}, "with_their_carriers_in_the_crystal": []}}, "stable_charges_in_HSE06": [3, 1, -1], "charge_transition_levels": [{"transition": "(+3/+1)", "above_valence_band_eV": {"HSE06": 0.92, "r2SCAN": 0.55, "r2SCAN_in_the_large_cell": 0.58}, "below_conduction_band_in_HSE06_eV": 2.22}, {"transition": "(+1/-1)", "above_valence_band_eV": {"HSE06": 2.3, "r2SCAN": 1.88, "r2SCAN_in_the_large_cell": 1.85}, "below_conduction_band_in_HSE06_eV": 0.84}], "levels_of_metastable_charges_between": [{"transition": "(+3/+2)", "above_valence_band_eV": {"HSE06": 0.93, "r2SCAN": 0.47, "r2SCAN_in_the_large_cell": 0.58}, "below_conduction_band_in_HSE06_eV": 2.21}, {"transition": "(+2/+1)", "above_valence_band_eV": {"HSE06": 0.91, "r2SCAN": 0.62, "r2SCAN_in_the_large_cell": 0.58}, "below_conduction_band_in_HSE06_eV": 2.23}, {"transition": "(+1/0)", "above_valence_band_eV": {"HSE06": 2.31, "r2SCAN": 1.8, "r2SCAN_in_the_large_cell": 1.86}, "below_conduction_band_in_HSE06_eV": 0.83}, {"transition": "(0/-1)", "above_valence_band_eV": {"HSE06": 2.28, "r2SCAN": 1.96, "r2SCAN_in_the_large_cell": 1.85}, "below_conduction_band_in_HSE06_eV": 0.86}], "parts_alone": {"Si_C": {"stable_charges_in_HSE06": [1, 0], "charge_transition_levels": [{"transition": "(+1/0)", "above_valence_band_eV": {"HSE06": 0.3, "r2SCAN": 0.05, "r2SCAN_in_the_large_cell": 0.07}, "below_conduction_band_in_HSE06_eV": 2.84}]}, "N_i": {"stable_charges_in_HSE06": [2, 1, 0, -1], "charge_transition_levels": [{"transition": "(+2/+1)", "above_valence_band_eV": {"HSE06": 0.12, "r2SCAN": -0.16, "r2SCAN_in_the_large_cell": -0.16}, "below_conduction_band_in_HSE06_eV": 3.02}, {"transition": "(+1/0)", "above_valence_band_eV": {"HSE06": 0.96, "r2SCAN": 0.57, "r2SCAN_in_the_large_cell": 0.55}, "below_conduction_band_in_HSE06_eV": 2.18}, {"transition": "(0/-1)", "above_valence_band_eV": {"HSE06": 2.05, "r2SCAN": 1.71, "r2SCAN_in_the_large_cell": 1.68}, "below_conduction_band_in_HSE06_eV": 1.09}]}}, "states": [{"method": "HSE06, with r²SCAN's change to the finer mesh in its energy", "charge": 3, "stable_for_fermi_levels_eV": [0.0, 0.92], "net_spin_μB": 0, "structure": "One Si lies between the sites, with 1 N at 1.67 Å, 3 C at 1.96 to 2.38 Å and 4 Si at 2.18 to 2.62 Å. One N lies 0.63 Å from a 4-fold site of C, with 3 Si at 1.67 to 1.75 Å. Those two atoms are 1.67 Å apart. Of the host's other atoms, these have drawn together: Si–Si from 3.08 to 2.56 Å, Si–Si from 3.08 to 2.56 Å and Si–C from 3.15 to 2.19 Å.", "energy_eV": {"HSE06": -765.224}, "of_which_Kumagai_Oba_correction_eV": 1.768, "nearest_atoms": ["Si 0.33 -0.70 -0.31", "N -0.33 0.70 0.31", "Si -1.58 -0.28 1.01", "Si 0.15 2.28 0.87", "C 0.27 -1.28 -2.18", "C -1.13 -2.01 0.20", "Si 2.13 -0.64 0.92", "C 1.91 -2.40 0.23", "Si 0.22 0.59 -2.47", "Si 1.91 -2.30 -1.66"]}, {"method": "HSE06, with r²SCAN's change to the finer mesh in its energy", "charge": 2, "stable_for_fermi_levels_eV": null, "net_spin_μB": 1, "structure": "One N lies 0.71 Å from a 4-fold site of C, with 3 Si at 1.70 to 1.72 Å. One Si lies between the sites, with 1 N at 1.70 Å, 2 C at 1.99 to 2.16 Å and 4 Si at 2.21 to 2.63 Å. Those two atoms are 1.70 Å apart. Its largest moments, in μB, are 0.27 on Si, 0.17 on N, 0.17 on Si and 0.10 on C.", "energy_eV": {"HSE06": -764.29}, "of_which_Kumagai_Oba_correction_eV": 0.87}, {"method": "HSE06, with r²SCAN's change to the finer mesh in its energy", "charge": 1, "stable_for_fermi_levels_eV": [0.92, 2.3], "net_spin_μB": 0, "structure": "One N lies 0.91 Å from a 4-fold site of C, with 3 Si at 1.68 to 1.69 Å. One Si lies 0.99 Å from a 4-fold site of C, with 1 N at 1.68 Å, 2 C at 2.07 to 2.46 Å and 3 Si at 2.11 to 2.29 Å. Those two atoms are 1.68 Å apart.", "energy_eV": {"HSE06": -763.378}, "of_which_Kumagai_Oba_correction_eV": 0.273, "nearest_atoms": ["N 0.79 -0.02 0.29", "Si -0.79 0.02 -0.29", "Si 1.80 1.27 0.69", "Si 0.42 -1.57 0.84", "C -1.35 -1.96 -0.05", "Si -1.83 1.51 0.78", "Si -0.04 0.42 -2.30", "C -3.20 0.48 -0.06", "C 3.30 0.43 -0.02", "C 1.76 -2.39 -0.04"], "next_state_found": {"method": "HSE06, with r²SCAN's change to the finer mesh in its energy", "higher_by_eV": {"HSE06": 0.06}, "net_spin_μB": 0, "structure": "One N lies between the sites, with 3 Si at 1.63 to 1.72 Å. One Si lies 0.58 Å from a 4-fold site of C, with 1 N at 1.63 Å and 4 Si at 2.11 to 2.59 Å. Those two atoms are 1.63 Å apart."}}, {"method": "HSE06, with r²SCAN's change to the finer mesh in its energy", "charge": 0, "stable_for_fermi_levels_eV": null, "net_spin_μB": 1, "structure": "One N lies between the sites, with 4 Si at 1.68 to 2.05 Å. One Si lies 0.46 Å from a 4-fold site of C, with 1 N at 1.68 Å and 4 Si at 2.11 to 2.64 Å. Those two atoms are 1.68 Å apart. Its largest moments, in μB, are 0.39 on Si, 0.10 on N and 0.10 on Si.", "energy_eV": {"HSE06": -761.069}, "of_which_Kumagai_Oba_correction_eV": 0}, {"method": "HSE06, with r²SCAN's change to the finer mesh in its energy", "charge": -1, "stable_for_fermi_levels_eV": [2.3, 3.14], "net_spin_μB": 0, "structure": "One N lies between the sites, with 1 C at 1.44 Å and 3 Si at 1.64 to 2.07 Å. One Si lies on a 4-fold site of C, with 4 Si at 2.14 to 2.17 Å. Those two atoms are 3.08 Å apart. Of the host's other atoms, these have drawn apart: Si–C from 1.89 to 2.71 Å.", "energy_eV": {"HSE06": -758.784}, "of_which_Kumagai_Oba_correction_eV": 0.049, "nearest_atoms": ["N -0.98 1.09 0.48", "Si 0.98 -1.09 -0.48", "C -0.46 1.91 -0.59", "Si -0.84 -0.54 0.49", "Si -2.10 2.45 0.22", "Si -0.61 1.47 2.48", "Si 0.97 -1.13 -2.63", "Si 2.72 -0.11 0.29", "Si 0.98 -3.13 0.27", "C -0.61 -0.45 2.32", "C -2.16 2.50 2.13", "Si 1.08 2.55 0.14"], "next_state_found": {"method": "HSE06, with r²SCAN's change to the finer mesh in its energy", "higher_by_eV": {"HSE06": 0.13}, "net_spin_μB": 0, "structure": "One N lies between the sites, with 4 Si at 1.64 to 2.18 Å. One Si lies 0.40 Å from a 4-fold site of C, with 1 N at 1.67 Å and 4 Si at 2.11 to 2.74 Å. Those two atoms are 1.67 Å apart."}}, {"method": "HSE06, with r²SCAN's change to the finer mesh in its energy", "charge": -2, "stable_for_fermi_levels_eV": null, "net_spin_μB": 1, "structure": "One Si lies on a 4-fold site of C, with 1 N at 1.81 Å and 4 Si at 2.14 to 2.19 Å. One N lies between the sites, with 5 Si at 1.81 to 1.90 Å. Those two atoms are 1.81 Å apart. Its largest moments, in μB, are 0.15 on Si, 0.14 on N and 0.12 on Si.", "energy_eV": {"HSE06": -754.683}, "of_which_Kumagai_Oba_correction_eV": 0.411}], "search": {"charges_tried": [-3, -2, -1, 0, 1, 2, 3, 4, 5], "r2SCAN_relaxations_in_the_small_cell": 553, "r2SCAN_relaxations_in_the_main_cell": 68, "HSE06_relaxations": 26}, "host_crystal": {"lattice": "relaxed in r²SCAN", "primitive_cell_Å": ["3.0775 0.0000 0.0000", "-1.5388 2.6652 0.0000", "0.0000 0.0000 10.0765"], "atoms_Å": ["Si 0.0000 0.0000 10.0762", "Si 0.0000 0.0000 5.0380", "Si 0.0000 1.7768 2.5194", "Si 1.5388 0.8884 7.5577", "C 0.0000 0.0000 1.8885", "C 0.0000 0.0000 6.9268", "C 0.0000 1.7768 4.4143", "C 1.5388 0.8884 9.4526"], "static_permittivity_in_r2SCAN_xx_yy_zz": [9.7, 9.7, 10.4], "supercells": {"small": {"atoms": 96, "nearest_image_Å": 10.7}, "main": {"atoms": 160, "nearest_image_Å": 12.3, "matrix": [[0, 4, 0], [2, -1, -1], [-5, -2, 0]], "k_point": [0.188, 0.145, 0.25]}, "large": {"atoms": 320, "nearest_image_Å": 15.9}}}, "notes_on_the_results": {"notes_with_values_in_HSE06_unless_they_name_another_method": ["Si_C–N_i(+3) is metastable: in r²SCAN the same atoms are 0.44 eV lower as another defect, which isn't counted and wasn't itself searched. There: One N lies 0.48 Å from a 4-fold site of C, with 4 Si at 1.79 to 1.90 Å. One Si lies between the sites, with 1 N at 1.79 Å, 2 C at 1.89 Å and 6 Si at 2.21 to 2.50 Å. Those two atoms are 1.79 Å apart.", "Si_C–N_i(+3) is metastable: in HSE06 the same atoms are 0.46 eV lower as another defect, which isn't counted and wasn't itself searched. There: One N lies 0.50 Å from a 4-fold site of C, with 4 Si at 1.78 to 1.90 Å. One Si lies between the sites, with 1 N at 1.78 Å, 2 C at 1.89 Å and 6 Si at 2.21 to 2.51 Å. Those two atoms are 1.78 Å apart.", "Si_C–N_i(0) was, in r²SCAN, 0.27 eV lower with its parts further apart, which isn't counted.", "Si_C–N_i(0) was, in HSE06, 0.30 eV lower with its parts further apart, which isn't counted.", "In HSE06, for Fermi levels from 0.00 to 0.15 eV, the atoms of Si_C–N_i are lowest at the charge +4, by up to 0.61 eV, with an atom on or near another's site. That is taken as another defect and isn't counted, so the charges that are given as stable there are only metastable. There: One Si lies between the sites, with 1 N at 1.80 Å, 3 C at 1.88 Å and 6 Si at 2.32 to 2.54 Å. One N lies 0.39 Å from a 4-fold site of C, with 4 Si at 1.80 to 1.92 Å. Those two atoms are 1.80 Å apart. Its largest moments, in μB, are 0.30 on Si, 0.17 on N, 0.14 on Si and 0.10 on C.", "In r²SCAN, at some Fermi levels, the atoms of Si_C–N_i are lower as another defect of charge +3, which isn't counted. There: One N lies 0.48 Å from a 4-fold site of C, with 4 Si at 1.79 to 1.90 Å. One Si lies between the sites, with 1 N at 1.79 Å, 2 C at 1.89 Å and 6 Si at 2.21 to 2.50 Å. Those two atoms are 1.79 Å apart.", "In r²SCAN, at some Fermi levels, the atoms of N_i are lower as another defect of charge +3, which isn't counted. There: One N lies on a 4-fold site of C, with 4 Si at 1.82 to 1.93 Å. One C lies 0.66 Å from a 4-fold site of C, with 1 C at 1.26 Å and 2 Si at 1.88 Å. Those two atoms are 3.87 Å apart. Of the host's other atoms, these have drawn apart: Si–C from 1.88 to 2.61 Å and Si–C from 1.88 to 2.61 Å."]}, "run_times": ["search of many r²SCAN relaxations, four at a time, in the small cell, 12 runs (96 to 97 atoms): 677 to 1,687 s each on 16 vCPUs (AMD EPYC).", "r²SCAN relaxation, in the main cell, 69 runs: 22 to 145 s each on 8 vCPUs (AMD EPYC, Intel Xeon).", "HSE06 band edges, in the primitive cell (8 atoms): 8 s on 32 vCPUs (AMD EPYC).", "r²SCAN band edges, in the primitive cell, 2 runs (8 atoms): 6 to 10 s each on 32 vCPUs (AMD EPYC).", "HSE06 relaxation, in the main cell, 27 runs: 5 to 14 s each on one H100.", "r²SCAN single point, in the main cell on 2×2×2 k-points, 35 runs: 24 to 98 s each on 16 vCPUs (AMD EPYC, Intel Xeon).", "r²SCAN single point, in the main cell, 12 runs: 20 to 51 s each on 8 vCPUs (AMD EPYC).", "r²SCAN relaxation, in the large cell: 31 s on 32 vCPUs (AMD EPYC).", "r²SCAN relaxation, in the large cell, 5 runs: 5 to 8 s each on one H100."]}